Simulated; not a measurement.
{"formula": "K2NaInBi2", "space_group": "Ibam", "property": "relaxed structure and formation energy", "method": {"name": "r²SCAN+rVV10", "program": "dft"}, "notes": ["A learned potential took the relaxation's first steps, and DFT finished it. No distortion of lower symmetry was looked for, except any that an order of spins or orbitals brings, so the crystal may be unstable against one.", "The values with spin–orbit coupling rest on a further run, with no atom moved. All the others leave it out.", "The hull is built from a list of measured and predicted phases of these elements, in the same method. Most of those were relaxed by a learned potential and then loosely by DFT, which in a few left the potential's cell as it was.", "Without spin–orbit coupling, which lowers free atoms of Tl, Pb, Bi and Po, the cohesive energy is too high.", "The formation energy is relative to bcc K, bcc Na, fcc In and rhombohedral Bi.", "Our list of phases has no other structure of this formula, so none was compared.", "Its two gaps alone don't show whether spin–orbit coupling has inverted the bands.", "Without spin–orbit coupling, the gap in r²SCAN+rVV10 of a compound of Pb, Bi or Po can be far wider than the real one, as it is in PbTe and Bi₂Te₃.", "With spin–orbit coupling a gap in r²SCAN+rVV10 is usually too narrow, unless the bands are inverted, so it needn't be nearer the real one than the gap without."], "caution": "Some of these results are doubtful; see the notes after them.", "structure": {"cell": {"a": 7.16, "b": 16.381, "c": 7.264}, "sites": [["K", "8j", 0.2412, 0.1696, 0], ["Na", "4a", 0, 0, 0.25], ["In", "4b", 0.5, 0, 0.25], ["Bi", "8j", 0.2241, 0.3921, 0]], "relaxed_in": "r²SCAN+rVV10", "before_relaxation": {"source": "a calculated one from the Open Quantum Materials Database", "space_group": "Ibam", "cell": {"a": 7.22, "b": 16.733, "c": 7.376}, "sites": [["K", "8j", 0.2412, 0.1701, 0], ["Na", "4a", 0, 0, 0.25], ["In", "4b", 0.5, 0, 0.25], ["Bi", "8j", 0.2231, 0.3923, 0]]}}, "values": {"formation_energy_eV_per_atom": -0.517, "energy_above_hull_meV_per_atom": 0, "cohesive_energy_eV_per_atom": 2.3, "band_gap_eV": 0.53, "gap_is_direct": true, "least_direct_gap_eV": 0.53, "density_g_per_cm3": 4.94, "volume_Å3_per_atom": 35.5, "magnetic_order": "none", "formation_energy_with_spin_orbit_eV_per_atom": -0.511, "band_gap_with_spin_orbit_eV": 0.06, "least_direct_gap_with_spin_orbit_eV": 0.06, "dimensions_of_bonding": 3, "is_polar": false, "nearest_neighbours_Å": {"In–Bi": 3.0, "Na–Bi": 3.21, "K–Bi": 3.6}, "neighbours": {"K": "5 Bi at 3.60 to 3.84 Å, 2 Na at 3.74 Å, 2 In at 3.80 Å and 4 K (2 at 4.45 and 2 at 4.49 Å) [1 more Bi at 4.55 Å]", "Na": "4 Bi at 3.21 Å, 2 In at 3.58 Å, 2 Na at 3.63 Å and 4 K at 3.74 Å", "In": "4 Bi at 3.00 Å, 2 Na at 3.58 Å, 2 In at 3.63 Å and 4 K at 3.80 Å", "Bi": "2 In at 3.00 Å, 2 Na at 3.21 Å and 5 K at 3.60 to 3.84 Å [1 more K at 4.55 Å]"}, "lowest_mixture_of_other_formulas": [{"formula": "K11In6Bi9", "space_group": "P-1", "share_of_atoms": 0.722, "formation_energy_eV_per_atom": -0.475, "structure_is_from": "the Materials Project"}, {"formula": "Na3Bi", "space_group": "P6_3/mmc", "share_of_atoms": 0.222, "formation_energy_eV_per_atom": -0.495, "structure_is_from": "the Materials Project"}, {"formula": "KBi", "space_group": "P2_1/c", "share_of_atoms": 0.056, "formation_energy_eV_per_atom": -0.477, "structure_is_from": "the Materials Project"}], "energy_above_that_mixture_meV_per_atom": -37}, "notes_on_the_results": {"notes": ["With a gap as narrow as this crystal's, r²SCAN+rVV10 can put the wrong valley lowest, as it does in Ge.", "The relaxed crystal is itself among the listed phases, one from Alexandria.", "No moments survive from a start with parallel spins.", "The band gap is direct, at Γ."], "on_the_method": {"known_error": "On compounds with a large volume per atom in our tests, it missed measured formation enthalpies by 0.06 eV per atom and volumes by 1.7% on average. Its competing phases and elements may have used any of our builds. Put on one zero, their energies agreed within 0.13 meV per atom in nine of ten, but about one magnetic run in fifty ended in another state."}}, "run_times": {"relaxation_and_ground_state": ["The learned potential PET-MAD, first guess at the structure, which DFT may not use (12 atoms): 16 s on 4 vCPUs (AMD EPYC).", "r²SCAN+rVV10 single point, 2 runs (12 atoms): 15 s (32 k-points) and 22 s (24 k-points, spin-polarised) on 4 vCPUs (Intel Xeon).", "r²SCAN+rVV10 relaxation, 2 runs (12 atoms): 8 s (96 k-points, 2 steps) and 18 s (48 k-points, 5 steps) on 16 vCPUs (Intel Xeon).", "r²SCAN+rVV10 single point with band energies (12 atoms, 72 k-points, bands at 54 k-points): 10 s on 16 vCPUs (Intel Xeon).", "r²SCAN+rVV10 single point with band energies, 3 runs (12 atoms, 72 k-points): from 20 s (bands at 5 k-points) to 22 s (bands at 11 k-points) on 4 vCPUs (Intel Xeon), summing to 63 s.", "r²SCAN+rVV10+SOC single point with band energies, 2 runs (12 atoms, 32 k-points): 18 s (bands at 8 k-points) and 33 s (with a search for the band edges over many further k-points) on 16 vCPUs (Intel Xeon).", "Together these used 31 vCPU-minutes."]}}